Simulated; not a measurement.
{"property": "capture of carriers at a defect's level", "host": "β-Ga₂O₃", "formula": "Ga2O3", "space_group": "C2/m", "defect": "In on a site of Ga next to a vacancy of Ga", "symbol": "In_Ga–v_Ga", "level": "(+1/0)", "lies_on": "site 1 of Ga's 2 kinds (4 O at a mean 1.84 Å in the crystal) and site 2 of Ga's 2 kinds (6 O at a mean 2.00 Å in the crystal)", "method": "Every value is calculated by DFT, and not measured, in our plane-wave PAW DFT code. Each is under its method's name: the screened hybrid HSE06; DD-r²SCAN, which is r²SCAN with a share of 1/ε∞ = 0.265 of unscreened exact exchange; the middle-range hybrid HISS; or plain r²SCAN, whose gap is too narrow. The cell has 170 sites, on r²SCAN's lattice, with one mean-value k-point and smooth cutoffs centred on 510 eV (HSE06 and HISS) and 540 eV (DD-r²SCAN and r²SCAN). Each charge's start came from a search of many sites, shapes and spins in r²SCAN and HSE06, on an earlier build. HSE06 relaxed those starts. To find two states that a downhill path joins, one charge's structure is then given the other charge and relaxed. Each method relaxed both states at those spins, and followed each along the line through the minima, with closed shells kept unpolarised. Lower electronic states were searched for at both minima's structures, and not at the other points. The points take a looser SCF tolerance than the default, which moved a test's energy by under 0.2 meV. Where the carrier leaves its orbital on the defect, the difference of the two curves is extended as a straight line. Levels have Kumagai and Oba's correction (Phys. Rev. B 89, 195205), and count from that method's own band edges. The ions beyond the cell are added, as a second vibration that a point charge displaces, to the relaxation energies, Huang–Rhys factors, light, barriers and cross-sections. Cross-sections follow Alkauskas, Yan and Van de Walle (Phys. Rev. B 90, 075202), on each method's anharmonic curves. All take HSE06's electron–phonon coupling with the bands within 26 meV of the edge, uncorrected for the cell's charge, and a point charge's Sommerfeld factor at HSE06's harmonic mean mass. That analysis is by our own code. There is no spin–orbit coupling, dispersion term, vibrational entropy or narrowing of the gap by vibrations.", "lab_check": {"result": "This kind missed most of the marks that were set before it was compared with measurements. Only its levels passed. The figures are HSE06's, mostly for Si, Ge and GaN, and no gate oxide or silicon nitride was checked.", "levels": "Passed in HSE06 and DD-r²SCAN, and missed in the other two. 55 of 57 were found, and missed by 0.13 eV on average (10% of the gap), and by up to 0.67. DD-r²SCAN's missed by 0.13, HISS's by 0.18 and r²SCAN's by 0.28. Differences within a host missed by 0.14 eV, which is 90% of their mean size, though those over 0.2 eV had the right sign in 93% of pairs. The only three in oxides (Ga₂O₃ and ZnO) were all about 0.4 eV too shallow (34 to 71% of their depth). HSE06's gaps of GaN and AlN are 8% too narrow, and the other hybrids' 5 to 16% too wide. Oxides' gaps may be further off.", "relaxation_energies": "Missed. 20 were too large by 0.17 eV on average (53% of the measured mean), as an offset and not a factor, and the other hybrids' were larger still. In GaN about 0.07 eV of that comes from how the measured ones are defined. Changes within a host were good to 28%, and those over 0.1 eV had the right sign in 96% of pairs. Ten phonon energies were 37% too low, largely as they leave out the ions beyond the cell.", "light": "Missed. All 16 energies were too low, by 0.45 eV on average (17%; DD-r²SCAN's missed by 12% and HISS's by 11%) and by up to 1.3 in ZnO, though changes over 0.2 eV within a host all had the right sign. Ten widths in GaN were within 11% on average, but their order was unreliable.", "cross_sections": "Missed badly. 30 of 44 got a value. The 16 that release under three times their relaxation energy were off by a median factor of 10, and by up to 10⁵. The other 14 were off by a median factor of about 6,000, and by up to 10¹⁰ or more, nearly all too low, as were all 7 at attractive centres.", "barriers": "Missed. The cross-sections' own had a value for only 11, which missed by 0.02 eV on average, or as much as their size. Of the 16 classical barriers on the curves, 8 were under 0.1 eV, and the rest were 0.12 to 2.3 eV. So a high barrier or a small cross-section here doesn't show that the real capture is slow."}, "known_error": "A random sample, of 69 levels of 25 defects, was repeated in HSE06 in a cell about twice as large, at one k-point. In gaps over 2 eV the levels moved by 0.3% of the gap on average, the relaxation energies by 1.5% of their mean and the barriers by 5% of theirs. In narrower gaps those were 1.3%, 7% and 27%, the last mostly in a few cases. Cross-sections typically moved under twofold, but at worst by over 10⁵ (in Ge). By the later, fuller set of those repeats, about one in nine distances between the minima, and one in seven Huang–Rhys factors, moved by 10% or more. Searching 26 crossings in all coordinates changed their barriers by about 20% of their mean, and lowered 5 by over 0.1 eV. In a small cell, VASP's HSE06 repeated 172 sums of the two relaxation energies to 0.3% of their mean in the wider gaps, and to 0.5% in the narrower. In one more it ended in another electronic state, and was 55% higher. A barrier that rests on an extended curve is rough. Searching 61 defects again, with three times the random moves, found a lower state at 7 of their 183 stable charges (4%).", "definitions": "Q is the mass-weighted distance along the straight line from the higher charge's minimum (x = 0) to the lower's (x = 1). A charge's relaxation energy is its energy at the other's structure above its own minimum. Its phonon energy is from the cell's curvature along Q about that minimum, and its Huang–Rhys factor counts the phonons in its relaxation. A barrier on the curves is the least classical energy at which the two states meet, with the carrier at its band's edge. Tunnelling or a crossing off the line can make a real activation energy far lower, and a repulsive centre's field adds to it. Marcus's is (released − λ)²/4λ, for the mean relaxation energy λ, where the two are within twofold. A capture is inverted if it releases more than the final charge's relaxation energy. Light's energies are vertical ones, between the level and that band's edge. They're given where they lie in the gap and both charges keep the carrier on the defect, and don't show that it glows. A width is at half height, for a Gaussian. It takes one vibration along the line for all those in the cell, and so is narrower than they would give wherever soft and stiff ones both take part. A cross-section is for direct capture by many phonons alone, into one final structure, and is the coefficient over √(3kT/m), with the density-of-states mass. It leaves out capture through excited or hydrogen-like states, other vibrations, Auger capture and light, so a real one can be far larger. The carrier is taken to be in its band, though many oxides trap holes by themselves. A host's atom between the sites, with an empty site beside it, has sometimes just swung aside by about 1 Å, with its bonds whole. A small v is a vacancy.", "notes_with_values_in_HSE06_unless_they_name_another_method": ["In this host HSE06 traps a hole with no defect, about 0.24 eV from its band's edge. So a defect binds one only by as much as its level is deeper than that.", "Some of these results are doubtful; see the notes after them."], "band_gap_eV": {"HSE06": 4.21, "DD-r²SCAN": 5.54, "HISS": 5.39, "r²SCAN": 3.02}, "level_above_valence_band_eV": {"HSE06": 1.11, "DD-r²SCAN": 1.91, "HISS": 1.75, "r²SCAN": 0.31}, "distance_between_the_minima_u½Å": {"HSE06": 2.6, "DD-r²SCAN": 2.59, "HISS": 2.64, "r²SCAN": 2.51}, "longest_move_of_an_atom_Å": {"HSE06": 0.2, "DD-r²SCAN": 0.15, "HISS": 0.15, "r²SCAN": 0.29}, "part_of_each_relaxation_energy_from_ions_beyond_the_cell_eV": 0.3, "states": [{"charge": 1, "net_spin_μB": 0, "structure_in_HSE06": "One In lies on a 6-fold site of Ga, with 6 O at 2.08 to 2.19 Å. A 4-fold site of Ga is empty, 3.30 Å from the In.", "relaxation_is_a_rough_one_from_an_extended_curve_in": "r²SCAN", "relaxation_energy_eV": {"HSE06": 1.21, "DD-r²SCAN": 1.37, "HISS": 1.44, "r²SCAN": 0.9}, "phonon_energy_meV": {"HSE06": 34, "DD-r²SCAN": 36, "HISS": 37, "r²SCAN": 30}, "Huang_Rhys_factor": {"HSE06": 30.0, "DD-r²SCAN": 33.0, "HISS": 35.0, "r²SCAN": 24.0}}, {"charge": 0, "net_spin_μB": 1, "structure_in_HSE06": "One In lies on a 6-fold site of Ga, with 6 O at 2.09 to 2.19 Å. A 4-fold site of Ga is empty, 3.30 Å from the In.", "relaxation_energy_eV": {"HSE06": 1.3, "DD-r²SCAN": 1.45, "HISS": 1.51, "r²SCAN": 0.99}, "phonon_energy_meV": {"HSE06": 37, "DD-r²SCAN": 40, "HISS": 40, "r²SCAN": 32}, "Huang_Rhys_factor": {"HSE06": 30.0, "DD-r²SCAN": 33.0, "HISS": 34.0, "r²SCAN": 26.0}}], "electron_capture": {"reaction": "In_Ga–v_Ga(+1) + e⁻ → In_Ga–v_Ga(0)", "centre": "attractive", "energy_released_eV": {"HSE06": 3.1, "DD-r²SCAN": 3.63, "HISS": 3.64, "r²SCAN": 2.71}, "barrier_rests_on_an_extended_curve_in": "HSE06, DD-r²SCAN, HISS and r²SCAN", "Marcus's_barrier_eV": {"HSE06": 0.68, "DD-r²SCAN": 0.87, "HISS": 0.79, "r²SCAN": 0.83}, "emitted_light_eV": {"HSE06": 1.8, "DD-r²SCAN": 2.18, "HISS": 2.13, "r²SCAN": 1.72}, "its_width_at_0_K_eV": {"HSE06": 0.53, "DD-r²SCAN": 0.6, "HISS": 0.61, "r²SCAN": 0.49}, "absorbed_light_that_frees_the_carrier_eV": {"DD-r²SCAN": 5.0, "HISS": 5.09}, "doubts_on_the_cross_section": "An attractive centre often captures much faster through its hydrogen-like states.", "direct_multiphonon_cross_section_at_300_K_cm²": {"HSE06": 7.7e-22, "DD-r²SCAN": 5.3e-23, "HISS": 2.4e-22, "r²SCAN": 4.1e-22}, "its_range_among_the_hybrids_in_decades": 1.2, "in_HSE06": {"coupling_eV_per_u½Å": 0.013, "coupling_taken_at": "In_Ga–v_Ga(0)", "Sommerfeld_factor_at_300_K": 7.7, "coefficient_at_300_K_cm³_per_s": 1.7e-14, "cross_section_cm²": {"150 K": 8e-23, "450 K": 9.5e-21}, "its_activation_energy_near_300_K_eV": 0.14}}, "hole_capture": {"reaction": "In_Ga–v_Ga(0) + h⁺ → In_Ga–v_Ga(+1)", "centre": "neutral", "energy_released_eV": {"HSE06": 1.11, "DD-r²SCAN": 1.91, "HISS": 1.75, "r²SCAN": 0.31}, "barrier_rests_on_an_extended_curve_in": "DD-r²SCAN and r²SCAN", "barrier_on_the_curves_eV": {"HSE06": 0.0, "DD-r²SCAN": 0.06, "HISS": 0.02}, "Marcus's_barrier_eV": {"HSE06": 0.0, "DD-r²SCAN": 0.04, "HISS": 0.01, "r²SCAN": 0.11}, "emitted_light_eV": {"DD-r²SCAN": 0.54, "HISS": 0.3}, "absorbed_light_that_frees_the_carrier_eV": {"HSE06": 2.41, "DD-r²SCAN": 3.36, "HISS": 3.26, "r²SCAN": 1.3}, "doubts_on_the_cross_section": "The coupling along the line is very weak, as it is where symmetry forbids it, so other vibrations, or a band just past the edge, may carry the capture.", "direct_multiphonon_cross_section_at_300_K_cm²": {"HSE06": 2.7e-17, "DD-r²SCAN": 6.2e-18, "HISS": 1.8e-17, "r²SCAN": 5.7e-19}, "its_range_among_the_hybrids_in_decades": 0.6, "in_HSE06": {"coupling_eV_per_u½Å": 0.001, "coupling_taken_at": "In_Ga–v_Ga(+1)", "Sommerfeld_factor_at_300_K": 1.0, "coefficient_at_300_K_cm³_per_s": 1.6e-10, "cross_section_cm²": {"150 K": 4.3e-17, "450 K": 1.9e-17}, "its_activation_energy_near_300_K_eV": -0.02}}, "agreement_between_methods": {"the_level_lies": {"in the gap's lower half": "HSE06, DD-r²SCAN, HISS and r²SCAN"}, "the_lower_barrier_on_the_curves_is": {"the hole's": "HSE06, DD-r²SCAN, HISS and r²SCAN"}, "the_electron's_capture_is": {"inverted": "HSE06, DD-r²SCAN, HISS and r²SCAN"}, "the_hole's_capture_is": {"not inverted": "HSE06 and r²SCAN", "inverted": "DD-r²SCAN and HISS"}, "range_of_λ_among_the_hybrids_as_percent_of_its_mean": 16}, "atoms_in_HSE06": {"orbital_that_takes_the_carrier": "By Löwdin's projections at x = 0.5 and one k-point, which can make like atoms differ, it has 72% on O4 (mostly p) and 6% on O10 (mostly p), and 3% on the half of the atoms that is furthest from the defect.", "bonds_and_near_distances_that_change_most_Å_from_+1_to_0": ["Ga2–O4 2.062 → 1.922", "Ga3–O4 2.044 → 1.919", "Ga1–O4 2.004 → 1.882", "O1–O4 2.823 → 2.940", "Ga1–O13 1.912 → 1.992", "Ga4–O10 2.094 → 2.024", "Ga2–O14 1.903 → 1.972", "O3–O2 3.077 → 3.137", "O1–O3 2.903 → 2.846"], "shortest_distances_between_a_vacancy's_neighbours_Å": ["O–O 2.90 → 2.85 (2.95 in the perfect crystal)", "O–O 2.82 → 2.94 (2.96 in the perfect crystal)", "O–O 2.97 → 2.99 (3.04 in the perfect crystal)", "O–O 3.09 → 3.12 (2.96 in the perfect crystal)", "O–O 3.08 → 3.14 (2.95 in the perfect crystal)", "O–O 3.38 → 3.41 (3.20 in the perfect crystal)"], "columns": "atom | place at x = 0, in Å from the defect's middle | move to x = 1, in Å | moments at x = 0 and 1, in μB | Bader charges likewise", "nearest_atoms": ["In1 | -1.44 -0.75 -0.30 | 0.01 0.00 -0.01 | -0.01 -0.01 | 2.01 2.01", "O1 | 0.70 -0.69 -0.05 | -0.04 -0.01 0.19 | -0.85 -0.84 | -0.72 -0.71", "O2 | 0.42 2.27 -0.06 | -0.02 0.01 0.04 | 0.84 0.84 | -0.74 -0.74", "O3 | 1.96 0.75 2.13 | 0.06 -0.01 0.04 | 0.88 0.88 | -0.72 -0.72", "O4 | 2.89 0.73 -1.12 | -0.02 0.01 -0.01 | -0.81 -0.01 | -0.77 -1.30", "O5 | -1.86 0.91 0.89 | -0.03 0.00 0.00 | 0.01 0.01 | -1.32 -1.32", "O6 | -1.82 -2.41 0.90 | -0.01 0.00 0.00 | 0.00 0.00 | -1.33 -1.33", "O7 | -3.46 -0.77 -1.06 | 0.01 0.01 -0.01 | 0.00 0.00 | -1.34 -1.34", "O8 | -1.35 0.85 -1.77 | 0.00 0.00 0.00 | 0.00 0.00 | -1.33 -1.34", "O9 | -1.31 -2.38 -1.76 | 0.00 0.00 0.00 | 0.00 0.00 | -1.34 -1.34", "Ga1 | 4.70 0.74 -0.25 | -0.14 0.00 -0.03 | -0.01 0.00 | 2.05 2.04", "Ga2 | 2.94 2.31 -2.44 | 0.02 -0.11 0.07 | -0.01 0.00 | 2.05 2.04", "Ga3 | 2.95 -0.82 -2.44 | 0.01 0.11 0.06 | -0.01 0.00 | 2.05 2.04", "O10 | 4.81 2.25 -1.73 | 0.06 0.08 0.00 | -0.05 0.00 | -1.32 -1.35", "O11 | 4.83 -0.78 -1.74 | 0.04 -0.07 0.00 | -0.04 0.00 | -1.33 -1.35", "O12 | 3.22 0.74 -3.56 | 0.06 0.00 -0.08 | -0.04 0.00 | -1.32 -1.35", "Ga4 | 4.66 3.78 -0.31 | 0.01 0.00 -0.02 | 0.00 0.00 | 2.05 2.06", "O13 | 6.59 0.74 0.01 | -0.07 0.00 -0.01 | 0.00 0.00 | -1.34 -1.33", "O14 | 3.27 3.80 -3.58 | -0.02 -0.05 0.02 | 0.00 0.00 | -1.34 -1.34"]}, "curves_in_HSE06": {"columns": "x | Q in u½Å | the cell's energy in eV above its own minimum, of In_Ga–v_Ga(+1) | of In_Ga–v_Ga(0). Brackets mark a point that the curve leaves out, as one charge's electrons are changing their state there or before it, and a dash one that wasn't obtained.", "points": ["-1.68 | -4.35 | 2.599 | –", "-1.23 | -3.18 | 1.398 | –", "-0.80 | -2.08 | 0.598 | –", "-0.39 | -1.00 | 0.140 | (1.338)", "0.00 | 0.00 | 0.000 | 1.000", "0.25 | 0.65 | 0.059 | 0.588", "0.50 | 1.30 | 0.234 | 0.269", "0.75 | 1.95 | 0.523 | 0.069", "1.00 | 2.60 | 0.909 | 0.000", "1.36 | 3.53 | (1.360) | 0.150", "1.71 | 4.45 | – | 0.613", "2.06 | 5.36 | – | 1.415", "2.42 | 6.28 | – | 2.618"]}, "host_crystal": {"primitive_cell_Å": ["0.0000 3.0398 0.0000", "-1.3888 0.0000 5.6410", "6.1283 -1.5199 0.0022"], "supercell_matrix": [[-2, -2, -1], [-4, 1, 0], [1, -1, -2]], "nearest_image_Å": 12.6, "means_over_directions_in_r²SCAN": {"optical_permittivity": 3.78, "static_permittivity": 11.0, "mean_longitudinal_optical_phonon_meV": 80}, "masses_of_one_band_and_valley_in_HSE06": {"electron": {"density_of_states": 0.27, "harmonic_mean": 0.27}, "hole": {"density_of_states": 3.7, "harmonic_mean": 3.6}}}, "notes_on_the_results": {"notes_with_values_in_HSE06_unless_they_name_another_method": ["The search for starts, in HSE06 or r²SCAN, met a state well under its own lowest In_Ga–v_Ga(+1), at this charge or another, in which the host had rearranged further or another defect had formed. That state wasn't taken as a start.", "In the search for starts In_Ga–v_Ga(+1) had another spin within 0.1 eV, so its spin is undecided.", "In r²SCAN the search's lowest In_Ga–v_Ga(+1) had a net spin of 4 μB, but that method's values here are at HSE06's spin.", "In_Ga–v_Ga(+1) has opposed moments, and may be a broken-symmetry stand-in for its true spin state.", "This In_Ga–v_Ga(0) lies 0.33 eV above the lowest that was found at that charge, which has a net spin of 3 μB against this one's 1. The level between the two charges' lowest states is at 0.78 eV from the valence band's edge.", "The search for starts, in HSE06 or r²SCAN, met a state well under its own lowest In_Ga–v_Ga(0), at this charge or another, in which the host had rearranged further or another defect had formed. That state wasn't taken as a start.", "In_Ga–v_Ga(0) has opposed moments, and may be a broken-symmetry stand-in for its true spin state.", "In the search for starts this pair at +1 lay above its separated parts at every Fermi level, so there it isn't bound, and would last only while they can't move.", "One carrier changes the net spin by only 1 μB, so no single capture joins the two charges' lowest states."]}, "run_times": ["HSE06 relaxation and search for lower electronic states in our DFT code, 4 runs (169 atoms): 39 to 57 s each on one H100.", "HSE06 in our DFT code: both charges' relaxations, the points of both curves, and the searches for lower electronic states (169 atoms): 275 s on one H100.", "HSE06 relaxation of the perfect supercell, and band edges in the primitive cell, in our DFT code (170 atoms): 19 s on one H200.", "HSE06 electron–phonon couplings with the band edges in our DFT code (169 atoms): 287 s on one H100.", "DD-r²SCAN in our DFT code: both charges' relaxations, the points of both curves, and the searches for lower electronic states (169 atoms): 420 s on one H100.", "DD-r²SCAN relaxation of the perfect supercell, and band edges in the primitive cell, in our DFT code (170 atoms): 17 s on one H200.", "HISS in our DFT code: both charges' relaxations, the points of both curves, and the searches for lower electronic states (169 atoms): 431 s on one H100.", "HISS relaxation of the perfect supercell, and band edges in the primitive cell, in our DFT code (170 atoms): 51 s on one H200.", "r²SCAN in our DFT code: both charges' relaxations, the points of both curves, and the searches for lower electronic states (169 atoms): 1,530 s on 32 vCPUs (AMD EPYC 9755).", "r²SCAN relaxation of the perfect supercell, and band edges in the primitive cell, in our DFT code (170 atoms): 20 s on 32 vCPUs (AMD EPYC)."]}